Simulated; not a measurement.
{"material": "amorphous Al₀.₆Ta₀.₄O₁.₉ on monolayer WSe₂", "family": "amorphous insulators on monolayer channels", "design": {"channel": "WSe2", "host": "Al", "guest": "Ta", "share": 0.4, "nitrogen": 0}, "what": "one periodic stack of amorphous Al₀.₆Ta₀.₄O₁.₉ and monolayer WSe₂, with two interfaces", "formula": "Al26Ta18W12H8O88Se24", "method": "A stack is periodic, with one perfect trigonal prismatic sheet of 12 formula units between the two faces of a film of the insulator. The film was melted and quenched alone by the learned potential PET-MAD, with every mass set to 25 u, and four hydrogens on each face, which extra anions balance (two H₂O in an oxide). Restraints kept it within 21 Å, the anions apart, and each hydrogen on an anion near its face. That potential, with D3's dispersion, laid the sheet on the film and set the stack's height. Then r²SCAN+rVV10 relaxed its atoms for up to about eight steps at Γ, and r²SCAN at one other k-point lined up the sheet and the film's middle by the potentials at their atoms. The insulator's edges are medians over 6 cells of the glass alone, which PET-MAD quenched and r²SCAN relaxed. They are from PBE0 with 1/ε∞ of exact exchange, in one snapshot of PET-MAD's zero-point and 300 K vibrations. The sheet is cut from the 2H crystal, as r²SCAN+rVV10 relaxes that. Its edges are the free sheet's in HSE06, each moved as spin–orbit coupling moves r²SCAN's. The code is our DFT code, but for the crystal, the spin–orbit shifts and the glass's ε∞, which are VASP's.", "check_against_measurements": {"summary": "This method failed its check, against 20 barriers for holes by photoemission on MoS₂ and WS₂ of one or more layers. A change of insulator was 1.31 eV off (root mean square), where 0.5 was allowed and predicting no change gives 1.28. The values were 1.0 eV off, and the worst, one each of TiO₂ and ZnO, 2.5 eV. Three changes of channel on silica were 0.95 eV off, against 0.57. Six conduction edges by internal photoemission were from 0.4 eV too low to 1.4 eV too high. These figures are from before hydrogen was tethered to the anions in the melt. The channel's gap, which the barrier for electrons subtracts, is unchecked, as are the density, the permittivity and the bonds.", "properties": {}}, "caveats": ["The barriers rest on the dipoles of the film's faces, which the potential and the assumed amount of hydrogen set, and the standard errors leave that out. The potential feels no long-range field, and nothing keeps a film unpolarised. So a stack's barriers are for the film's middle, between faces whose own can differ by 2 eV. An insulator that is grown on a sheet may meet it quite differently, and its screening of the sheet's gap isn't included.", "A stack has a gap if r²SCAN gives it over 0.3 eV at its one k-point. The others are averaged in, and the mean is unsound if they are the majority.", "By our own rule, a cell is partly crystallised if its cations' strongest Bragg peak is over half a perfect crystal's. Glassy ones have 0.15 to 0.4 of it, and some lie between.", "The hybrid's gaps of these glasses can miss those of real films by about 2 eV either way. Silica's is 9.9 eV against a measured 8.9 (Afanas'ev and Stesmans, 2000).", "The quick quench leaves defects in some films, such as molecules of water, or silicon with under four anions."], "this_stack": {"electron_barrier_ev": 1.511, "hole_barrier_ev": 3.214, "r2scan_gap_at_one_k_point_ev": 2.289}, "mean_of_all_stacks": {"electron_barrier_ev": 0.874, "hole_barrier_ev": 3.851, "percent_with_a_gap": 100.0}, "partly_crystallised": false, "strongest_bragg_peak_of_the_cations": 0.214, "closest_pair_across_without_hydrogen": {"atoms": "Se–O", "angstrom": 3.01}, "hydrogens_on_no_anion": 0, "oxygens_with_two_or_more_hydrogens": 1, "quench_ps": 14.4, "structure_from_learned_potential": {"lattice_angstrom": [[11.424, 0.0, 0.0], [-5.712, 9.894, 0.0], [0.0, 0.0, 26.706]], "sites_fractional": [["W", 0.1773, 0.664, 0.0548], ["Se", 0.8446, 0.3315, 0.9922], ["Se", 0.8447, 0.3311, 0.1171], ["W", 0.3451, 0.999, 0.0548], ["Se", 0.0111, 0.6647, 0.9928], ["Se", 0.0113, 0.6638, 0.1174], ["W", 0.1785, 0.1649, 0.0549], ["Se", 0.8451, 0.8308, 0.9938], ["Se", 0.8442, 0.831, 0.1172], ["W", 0.3451, 0.4981, 0.0546], ["Se", 0.0117, 0.1644, 0.9926], ["Se", 0.0118, 0.1656, 0.1171], ["W", 0.5123, 0.8315, 0.0546], ["Se", 0.1781, 0.4982, 0.9924], ["Se", 0.1784, 0.4982, 0.1168], ["W", 0.5118, 0.3314, 0.0548], ["Se", 0.1776, 0.9976, 0.9927], ["Se", 0.1786, 0.9984, 0.1172], ["W", 0.6781, 0.6636, 0.0545], ["Se", 0.345, 0.3312, 0.9924], ["Se", 0.3452, 0.3322, 0.1171], ["W", 0.845, 0.9987, 0.0552], ["Se", 0.5116, 0.6645, 0.9922], ["Se", 0.5127, 0.6648, 0.1161], ["W", 0.6781, 0.1651, 0.0546], ["Se", 0.3448, 0.8315, 0.9928], ["Se", 0.345, 0.8311, 0.1165], ["W", 0.8443, 0.4974, 0.0549], ["Se", 0.5116, 0.1649, 0.9924], ["Se", 0.5118, 0.165, 0.1171], ["W", 0.012, 0.8311, 0.0554], ["Se", 0.6782, 0.4974, 0.9922], ["Se", 0.6779, 0.4978, 0.1172], ["W", 0.0111, 0.3315, 0.0546], ["Se", 0.6789, 0.9983, 0.9925], ["Se", 0.6777, 0.9983, 0.1171], ["O", 0.4572, 0.4799, 0.2636], ["O", 0.3631, 0.1796, 0.6624], ["Ta", 0.0423, 0.3998, 0.2939], ["Al", 0.3646, 0.5346, 0.729], ["O", 0.8764, 0.14, 0.6624], ["Al", 0.3483, 0.5565, 0.2578], ["Al", 0.1635, 0.6233, 0.3859], ["O", 0.7443, 0.086, 0.35], ["O", 0.8639, 0.7616, 0.7972], ["Al", 0.2518, 0.713, 0.6319], ["O", 0.947, 0.3873, 0.6487], ["O", 0.4568, 0.141, 0.8253], ["O", 0.8812, 0.9566, 0.3761], ["O", 0.3447, 0.018, 0.4213], ["O", 0.4271, 0.5979, 0.5632], ["Al", 0.437, 0.652, 0.3722], ["O", 0.9362, 0.753, 0.3623], ["Al", 0.3446, 0.8642, 0.4257], ["O", 0.4547, 0.5037, 0.3795], ["O", 0.9874, 0.1704, 0.583], ["Ta", 0.5707, 0.3292, 0.8118], ["Ta", 0.2092, 0.6056, 0.8178], ["O", 0.3744, 0.6332, 0.3135], ["Al", 0.6604, 0.4887, 0.5846], ["O", 0.3485, 0.7814, 0.5784], ["O", 0.6077, 0.7756, 0.372], ["O", 0.8644, 0.3105, 0.5443], ["O", 0.5961, 0.2078, 0.3865], ["Ta", 0.8953, 0.1348, 0.3942], ["O", 0.5266, 0.9455, 0.4133], ["O", 0.3208, 0.9999, 0.7404], ["Ta", 0.7793, 0.2294, 0.6956], ["Ta", 0.6137, 0.9643, 0.4788], ["O", 0.4953, 0.4041, 0.8521], ["O", 0.3333, 0.6964, 0.4072], ["O", 0.6984, 0.6003, 0.7158], ["O", 0.1751, 0.6013, 0.5131], ["O", 0.8173, 0.5746, 0.6133], ["Ta", 0.7407, 0.3447, 0.4219], ["O", 0.098, 0.5626, 0.3261], ["Ta", 0.0504, 0.9099, 0.5206], ["Ta", 0.3828, 0.51, 0.6255], ["O", 0.2593, 0.321, 0.5996], ["O", 0.3816, 0.8688, 0.4926], ["O", 0.1885, 0.0169, 0.3477], ["O", 0.727, 0.3827, 0.6815], ["O", 0.0841, 0.9534, 0.4464], ["O", 0.198, 0.9137, 0.5484], ["O", 0.3052, 0.3867, 0.6914], ["O", 0.7587, 0.1077, 0.7464], ["Al", 0.7791, 0.5897, 0.482], ["O", 0.7267, 0.1923, 0.6195], ["O", 0.765, 0.4839, 0.7984], ["O", 0.6168, 0.6779, 0.8643], ["O", 0.8582, 0.4816, 0.4774], ["Al", 0.2457, 0.2313, 0.6594], ["O", 0.8264, 0.4596, 0.368], ["Al", 0.5211, 0.4685, 0.3254], ["Ta", 0.3775, 0.9615, 0.7971], ["Al", 0.5374, 0.6143, 0.5102], ["O", 0.9561, 0.9319, 0.5759], ["O", 0.7231, 0.2816, 0.8376], ["O", 0.4634, 0.2976, 0.3288], ["O", 0.0273, 0.4928, 0.8323], ["O", 0.9037, 0.9032, 0.8824], ["O", 0.2623, 0.5663, 0.642], ["Al", 0.3554, 0.9257, 0.5523], ["O", 0.6176, 0.3321, 0.5598], ["O", 0.0783, 0.4854, 0.4242], ["O", 0.243, 0.5746, 0.7538], ["O", 0.6676, 0.5877, 0.533], ["O", 0.9543, 0.6321, 0.72], ["O", 0.7817, 0.0168, 0.455], ["O", 0.8845, 0.5859, 0.2681], ["Al", 0.1752, 0.1392, 0.4459], ["Ta", 0.3743, 0.1219, 0.362], ["Al", 0.6656, 0.9594, 0.7756], ["O", 0.4209, 0.476, 0.4794], ["Ta", 0.0238, 0.446, 0.4892], ["Ta", 0.4153, 0.0485, 0.6657], ["O", 0.8902, 0.3607, 0.7441], ["O", 1.0, 0.2627, 0.3383], ["Al", 0.1385, 0.2466, 0.5476], ["Al", 0.4612, 0.4052, 0.4315], ["O", 0.4617, 0.5429, 0.7775], ["Al", 0.0968, 0.8776, 0.3883], ["O", 0.6856, 0.8213, 0.7607], ["O", 0.1669, 0.7737, 0.4021], ["O", 0.9343, 0.7333, 0.5056], ["O", 0.6951, 0.6023, 0.3325], ["Ta", 0.6626, 0.1975, 0.5534], ["O", 0.4874, 0.9481, 0.8735], ["O", 0.4959, 0.9137, 0.7736], ["Al", 0.8487, 0.5948, 0.3307], ["O", 0.1819, 0.4178, 0.2533], ["Al", 0.3544, 0.7032, 0.5221], ["O", 0.3381, 0.2359, 0.4203], ["Al", 0.8691, 0.406, 0.8024], ["O", 0.7168, 0.9614, 0.838], ["Al", 0.8303, 0.6294, 0.7579], ["Al", 0.4654, 0.5434, 0.8404], ["O", 0.5417, 0.4666, 0.6334], ["Ta", 0.9233, 0.5436, 0.6578], ["O", 0.1561, 0.1272, 0.513], ["O", 0.742, 0.7002, 0.4435], ["Al", 0.5854, 0.0562, 0.3609], ["Al", 0.9045, 0.258, 0.6033], ["O", 0.3219, 0.567, 0.8562], ["O", 0.6324, 0.4319, 0.4432], ["O", 0.3258, 0.8609, 0.6667], ["Ta", 0.9259, 0.0144, 0.6344], ["O", 0.5776, 0.1233, 0.6976], ["O", 0.5233, 0.3363, 0.7474], ["O", 0.4917, 0.6436, 0.6825], ["O", 0.4585, 0.0642, 0.5924], ["O", 0.8595, 0.2695, 0.4307], ["O", 0.2391, 0.7847, 0.8224], ["O", 0.6303, 0.0047, 0.5479], ["O", 0.0638, 0.1851, 0.4225], ["O", 0.4431, 0.0253, 0.3262], ["O", 0.1027, 0.3459, 0.5096], ["O", 0.8978, 0.3683, 0.2519], ["O", 0.5279, 0.7619, 0.4934], ["O", 0.083, 0.6588, 0.626], ["Al", 0.6045, 0.4302, 0.6916], ["O", 0.3799, 0.6605, 0.2065], ["Ta", 0.7637, 0.8204, 0.8343], ["Ta", 0.7646, 0.7716, 0.3803], ["O", 0.7853, 0.8566, 0.663], ["O", 0.6328, 0.1586, 0.4824], ["O", 0.0892, 0.0838, 0.6668], ["Al", 0.6645, 0.7333, 0.7037], ["H", 0.9688, 0.6557, 0.2548], ["H", 0.8758, 0.4429, 0.2526], ["H", 0.4258, 0.394, 0.2473], ["H", 0.4309, 0.755, 0.2143], ["H", 0.9075, 0.9596, 0.9099], ["H", 0.7, 0.1915, 0.8475], ["H", 0.5685, 0.9395, 0.869], ["H", 0.4523, 0.9179, 0.9069]]}, "structure_after_r2scan": {"lattice_angstrom": [[11.424, 0.0, 0.0], [-5.712, 9.894, 0.0], [0.0, 0.0, 26.706]], "sites_fractional": [["W", 0.1774, 0.6205, 0.0452], ["Se", 0.8447, 0.2879, 0.9825], ["Se", 0.8439, 0.2877, 0.1078], ["W", 0.3445, 0.9556, 0.0446], ["Se", 0.011, 0.621, 0.9825], ["Se", 0.0111, 0.6209, 0.1077], ["W", 0.1781, 0.121, 0.0452], ["Se", 0.844, 0.7864, 0.9829], ["Se", 0.8443, 0.7871, 0.1076], ["W", 0.3438, 0.4546, 0.0454], ["Se", 0.0113, 0.1223, 0.9834], ["Se", 0.011, 0.1211, 0.1076], ["W", 0.5115, 0.7873, 0.0449], ["Se", 0.1775, 0.4542, 0.9826], ["Se", 0.1777, 0.4551, 0.1083], ["W", 0.5115, 0.2885, 0.0451], ["Se", 0.1772, 0.9547, 0.9821], ["Se", 0.1784, 0.9546, 0.1076], ["W", 0.6775, 0.6201, 0.0449], ["Se", 0.3444, 0.2882, 0.9827], ["Se", 0.3445, 0.2879, 0.1078], ["W", 0.844, 0.9538, 0.0452], ["Se", 0.5102, 0.6196, 0.9826], ["Se", 0.5121, 0.6211, 0.1075], ["W", 0.6779, 0.1211, 0.0449], ["Se", 0.3441, 0.7874, 0.9827], ["Se", 0.3447, 0.789, 0.107], ["W", 0.8442, 0.4542, 0.0451], ["Se", 0.5119, 0.1229, 0.9824], ["Se", 0.5111, 0.1212, 0.1074], ["W", 0.0116, 0.7879, 0.0451], ["Se", 0.678, 0.4542, 0.9822], ["Se", 0.6779, 0.4544, 0.1078], ["W", 0.0112, 0.289, 0.0455], ["Se", 0.6781, 0.9542, 0.9823], ["Se", 0.6774, 0.9541, 0.1076], ["O", 0.4631, 0.4863, 0.2648], ["O", 0.3601, 0.1894, 0.6646], ["Ta", 0.0481, 0.4094, 0.2959], ["Al", 0.3655, 0.5445, 0.7335], ["O", 0.8773, 0.1538, 0.6661], ["Al", 0.3562, 0.5644, 0.2568], ["Al", 0.1629, 0.6338, 0.389], ["O", 0.7446, 0.0959, 0.353], ["O", 0.8629, 0.7757, 0.7997], ["Al", 0.2524, 0.7238, 0.6348], ["O", 0.9478, 0.4009, 0.6509], ["O", 0.4589, 0.1518, 0.8265], ["O", 0.8841, 0.9695, 0.3788], ["O", 0.3473, 0.0307, 0.425], ["O", 0.4278, 0.6073, 0.5668], ["Al", 0.4394, 0.665, 0.3725], ["O", 0.936, 0.7634, 0.3648], ["Al", 0.3455, 0.8759, 0.4283], ["O", 0.4529, 0.5142, 0.3819], ["O", 0.9839, 0.1793, 0.586], ["Ta", 0.5722, 0.3414, 0.8152], ["Ta", 0.2092, 0.6146, 0.8215], ["O", 0.3927, 0.6485, 0.3116], ["Al", 0.6604, 0.5007, 0.5881], ["O", 0.3514, 0.7931, 0.5817], ["O", 0.6097, 0.7887, 0.3763], ["O", 0.8632, 0.3215, 0.5473], ["O", 0.5976, 0.2194, 0.3896], ["Ta", 0.897, 0.1469, 0.3967], ["O", 0.5275, 0.9575, 0.4166], ["O", 0.3187, 0.012, 0.7424], ["Ta", 0.78, 0.2435, 0.6985], ["Ta", 0.6145, 0.9759, 0.4818], ["O", 0.4977, 0.417, 0.8555], ["O", 0.3348, 0.7086, 0.4072], ["O", 0.6992, 0.6136, 0.7188], ["O", 0.175, 0.6123, 0.5177], ["O", 0.8182, 0.5881, 0.6162], ["Ta", 0.7419, 0.3566, 0.4247], ["O", 0.1048, 0.5703, 0.3291], ["Ta", 0.0521, 0.9207, 0.5239], ["Ta", 0.3813, 0.5198, 0.6289], ["O", 0.2554, 0.3299, 0.6037], ["O", 0.3806, 0.8784, 0.4956], ["O", 0.1884, 0.0276, 0.3515], ["O", 0.7277, 0.3963, 0.6842], ["O", 0.085, 0.9645, 0.4495], ["O", 0.1991, 0.9236, 0.552], ["O", 0.3054, 0.3968, 0.6955], ["O", 0.7575, 0.1242, 0.7503], ["Al", 0.779, 0.6011, 0.485], ["O", 0.7267, 0.204, 0.6225], ["O", 0.7668, 0.4964, 0.801], ["O", 0.6212, 0.6945, 0.8675], ["O", 0.8579, 0.493, 0.4807], ["Al", 0.2429, 0.2415, 0.6635], ["O", 0.8281, 0.4722, 0.3711], ["Al", 0.5201, 0.4798, 0.3277], ["Ta", 0.3754, 0.9709, 0.7994], ["Al", 0.5371, 0.6248, 0.5133], ["O", 0.9587, 0.9443, 0.5794], ["O", 0.7244, 0.2934, 0.8402], ["O", 0.4644, 0.3092, 0.3332], ["O", 0.0274, 0.5005, 0.8357], ["O", 0.9081, 0.937, 0.8809], ["O", 0.261, 0.5761, 0.6449], ["Al", 0.3571, 0.937, 0.5556], ["O", 0.6177, 0.3441, 0.5635], ["O", 0.0794, 0.4988, 0.4286], ["O", 0.2426, 0.5823, 0.7576], ["O", 0.6675, 0.5985, 0.5361], ["O", 0.9549, 0.6473, 0.7229], ["O", 0.7823, 0.029, 0.4583], ["O", 0.8793, 0.5866, 0.2715], ["Al", 0.1754, 0.1501, 0.4495], ["Ta", 0.3743, 0.1331, 0.3657], ["Al", 0.6615, 0.9721, 0.7767], ["O", 0.4207, 0.4862, 0.4825], ["Ta", 0.0237, 0.4577, 0.4934], ["Ta", 0.4121, 0.0586, 0.67], ["O", 0.8917, 0.3774, 0.7461], ["O", 0.0026, 0.2719, 0.3412], ["Al", 0.1363, 0.2559, 0.5511], ["Al", 0.4614, 0.4171, 0.434], ["O", 0.4671, 0.5595, 0.7813], ["Al", 0.0952, 0.8874, 0.3914], ["O", 0.6868, 0.8371, 0.7624], ["O", 0.1669, 0.7848, 0.4055], ["O", 0.9345, 0.7444, 0.509], ["O", 0.6939, 0.6142, 0.336], ["Ta", 0.6599, 0.2078, 0.5567], ["O", 0.4826, 0.9543, 0.8735], ["O", 0.4917, 0.9246, 0.7724], ["Al", 0.8464, 0.6049, 0.3333], ["O", 0.1883, 0.4272, 0.2564], ["Al", 0.355, 0.7147, 0.5253], ["O", 0.3384, 0.247, 0.4241], ["Al", 0.8701, 0.4178, 0.8056], ["O", 0.7081, 0.9731, 0.8392], ["Al", 0.8307, 0.6428, 0.7612], ["Al", 0.4691, 0.5578, 0.8446], ["O", 0.542, 0.478, 0.6371], ["Ta", 0.9237, 0.557, 0.6609], ["O", 0.1566, 0.1381, 0.5166], ["O", 0.7439, 0.7128, 0.4467], ["Al", 0.5864, 0.0679, 0.364], ["Al", 0.9033, 0.2694, 0.6063], ["O", 0.3244, 0.5793, 0.8597], ["O", 0.6327, 0.4438, 0.4461], ["O", 0.3271, 0.8712, 0.6696], ["Ta", 0.9252, 0.0259, 0.6376], ["O", 0.5775, 0.1371, 0.6995], ["O", 0.5243, 0.3497, 0.7508], ["O", 0.4899, 0.6531, 0.686], ["O", 0.459, 0.0758, 0.5956], ["O", 0.8602, 0.2813, 0.4333], ["O", 0.2386, 0.7939, 0.8243], ["O", 0.6292, 0.0153, 0.5512], ["O", 0.0637, 0.1963, 0.4269], ["O", 0.4421, 0.0347, 0.3301], ["O", 0.1022, 0.3573, 0.5138], ["O", 0.9029, 0.3748, 0.254], ["O", 0.5271, 0.7717, 0.4967], ["O", 0.0841, 0.6717, 0.6293], ["Al", 0.6053, 0.4433, 0.6954], ["O", 0.3863, 0.6535, 0.2018], ["Ta", 0.7633, 0.8374, 0.8357], ["Ta", 0.7661, 0.784, 0.3833], ["O", 0.7812, 0.8683, 0.6651], ["O", 0.6325, 0.1696, 0.4857], ["O", 0.0863, 0.0944, 0.6715], ["Al", 0.6633, 0.7449, 0.7063], ["H", 0.8972, 0.6541, 0.2467], ["H", 0.8787, 0.4473, 0.254], ["H", 0.4385, 0.4035, 0.2472], ["H", 0.442, 0.7497, 0.2046], ["H", 0.9208, 0.0143, 0.8999], ["H", 0.7023, 0.2044, 0.8513], ["H", 0.567, 0.9507, 0.8682], ["H", 0.4339, 0.8946, 0.9012]]}, "definitions": "The barrier for holes is the channel's valence edge less the insulator's, and that for electrons is the insulator's conduction edge less the channel's. By our own rule, the glass's valence edge passes over one filled level for every 20 anions, which in oxides usually puts it 0.2 to 0.7 eV under the highest, and with nitrogen can put it further. Its conduction edge passes over up to as many empty levels that are spread over fewer than ten atoms.", "run_times": ["r²SCAN and HSE06 on the channel in our DFT code, 2 runs (3 to 12 atoms): 24 to 45 s each on 16 vCPUs (AMD EPYC, Intel Xeon).", "melt, quench and vibrations of the glass with PET-MAD, 6 runs (110 atoms): 2,132 to 2,252 s each on 4 vCPUs (AMD EPYC).", "r²SCAN relaxation of the glass in our DFT code, 6 runs (110 atoms): 205 to 323 s each on 16 vCPUs (AMD EPYC, Intel Xeon).", "levels of the glass in our DFT code, once with HSE06 and twice with dielectric-dependent PBE0, 6 runs (110 atoms): 183 to 778 s each on 16 vCPUs (AMD EPYC, Intel Xeon).", "melt and quench of the film with PET-MAD, 16 runs (140 atoms): 968 to 2,696 s each on 4 vCPUs (AMD EPYC, Intel Xeon).", "relaxation of the sheet on the film with PET-MAD and D3, 16 runs (176 atoms): 265 to 704 s each on 4 vCPUs (AMD EPYC, Intel Xeon).", "r²SCAN+rVV10 relaxation of the stack in our DFT code, 16 runs (176 atoms): 73 to 151 s each on 16 vCPUs (AMD EPYC, Intel Xeon)."]}